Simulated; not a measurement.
{"formula": "ErH2", "space_group": "Fm-3m", "property": "relaxed structure and formation energy", "method": {"name": "r²SCAN", "program": "our DFT code", "known_error": "On compounds of trivalent lanthanides with 4f in the core in our tests, it missed measured volumes by 1.5% and five formation enthalpies by 0.1 eV per atom on average. Its competing phases and elements may have used one too. Put on one zero, their energies agreed within 0.13 meV per atom in nine of ten, but about one magnetic run in fifty ended in another state."}, "notes": ["A learned potential took the relaxation's first steps, and DFT finished it. No distortion of lower symmetry was looked for, except any that an order of spins or orbitals brings, so the crystal may be unstable against one.", "The hull is built from a list of measured and predicted phases of these elements, in the same method. Most of those were relaxed by a learned potential and then loosely by DFT, which in a few left the potential's cell as it was.", "The states at the Fermi level are averaged over about 0.1 eV.", "The formation energy leaves out zero-point energy, which matters with so much hydrogen.", "Er is calculated as trivalent, with its 4f electrons held in the core, so their moment and levels are left out. Its PAW file is pslibrary's, regenerated with an added f projector that was set by agreement with VASP."], "values": {"formation_energy_eV_per_atom": -0.799, "energy_above_hull_meV_per_atom": 0, "band_gap_eV": 0.0, "states_at_fermi_level_per_eV_per_atom": 0.2, "unenhanced_sommerfeld_coefficient_mJ_per_K2_per_mol_of_atoms": 0.46, "density_g_per_cm3": 8.47, "volume_Å3_per_atom": 11.06, "magnetic_order_without_4f_moments": "none", "dimensions_of_bonding": 3, "is_polar": false, "nearest_neighbours_Å": {"Er–H": 2.21}, "neighbours": {"Er": "8 H at 2.21 Å and 12 Er at 3.61 Å [ErH₈ cube]", "H": "4 Er at 2.21 Å"}, "lowest_mixture_of_other_formulas": [{"formula": "Er10H21", "space_group": "P-1", "share_of_atoms": 0.984, "formation_energy_eV_per_atom": -0.786, "structure_is_by_analogy": true}, {"formula": "Er", "share_of_atoms": 0.016}], "energy_above_that_mixture_meV_per_atom": -26}, "measured": ["Measured at an unlisted temperature: a = 5.123 Å (Wyckoff, Crystal Structures, volume 1, 1963; COD 9009012). The relaxed volume is 1.3% smaller.", "Measured: density 8.36 g/cm³ (fluorite).", "Measured: formation enthalpy -49 kcal/mol, or -0.708 eV/atom (298 K).", "Measured: formation enthalpy -49 kcal/mol (298 K).", "Measured: volume 11.20 Å³/atom (diffraction)."], "structure": {"cell": {"a": 5.1}, "sites": [["Er", "4a", 0, 0, 0], ["H", "8c", 0.25, 0.25, 0.25]], "relaxed_in": "r²SCAN", "before_relaxation": {"source": "a measured one from the Crystallography Open Database", "space_group": "Fm-3m", "cell": {"a": 5.123}, "sites": [["Er", "4a", 0, 0, 0], ["H", "8c", 0.25, 0.25, 0.25]]}}, "notes_on_the_results": {"notes": ["The formation energy is relative to hcp Er (with weak ferromagnetic 5d moments in r²SCAN; another order or stacking of that metal may lie slightly lower) and H₂ molecules.", "Learned potentials relaxed some other structures of this formula and put them higher, and DFT didn't calculate them. The nearest is in space group P6_3/mmc, and is estimated to lie about 195 meV per atom higher.", "The relaxed crystal is itself among the listed phases, one from the Materials Project, and the Materials Project or the COD lists a sample in its space group.", "Formation energies here have false steps from one lanthanide to the next. The energy above the hull mostly cancels these steps. These calculations overstate the lanthanides' contraction. In our r²SCAN tests against measured cells, insulators' volumes were typically 2% too large with Pr or Nd and 1 to 2% too small with Dy to Tm, against 0.5% too large with Y, La or Lu.", "No lower state came from starting with parallel spins.", "In r²SCAN the crystal came out without moments, but a metal with much Er can have a lower state with weak 5d moments, as the element has. Its formation energy, and any height above the hull, would then be slightly too high."]}, "run_times": {"relaxation_and_ground_state": ["Our DFT code, r²SCAN single point, 4 runs (3 atoms): from 2 s (10×10×10 k-mesh, light settings) to 4 s (10×10×10 k-mesh, spin-polarised, light settings) on 4 vCPUs (AMD EPYC), summing to 13 s.", "Our DFT code, r²SCAN relaxation, 2 runs (3 atoms): 4 s (18×18×18 k-mesh, 2 steps) and 6 s (11×11×11 k-mesh, 6 steps) on 4 vCPUs (AMD EPYC).", "Our DFT code, r²SCAN single point with band energies (3 atoms, 11×11×11 k-mesh, bands at 199 k-points): 3 s on 4 vCPUs (AMD EPYC).", "Together these used 1.7 vCPU-minutes."]}}